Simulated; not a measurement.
{"formula": "Y3Ag4Ga2", "space_group": "C2/m", "property": "optical response and colour of a metal", "method": {"name": "r²SCAN", "program": "dft", "known_error": "In our tests on 21 metals, its reflectance near 633 nm missed the measured one by 4 percentage points in the median, but by 19 to 28 in copper, TiN and AuAl₂, and in an earlier test by 38 in VN."}, "notes": ["The spectrum is that of independent particles, without local fields or spin–orbit coupling. The free electrons' damping isn't calculated, but taken as 0.1 eV. The transitions between bands are smeared by 0.1 eV, and their lifetimes, which would smooth peaks and dips, are left out.", "A reflectance is a flat surface's at normal incidence, and the colour is that of its mirror reflection in daylight. They and ε are means over polarisations. The film is free-standing and has that mean ε, and the sunlight is AM1.5G. The sphere is far smaller than the wavelength, and a value for a range is a mean over photon energy.", "r²SCAN puts the filled d bands of Ag too high, so any transitions from them begin too low, in a true metal by some tenths of an eV.", "The lowest plasmon is taken as the first energy at which ε₁ rises through zero with an ε₂ under 2, or under 5 if that zero is sharp. The strongest peak of energy loss can lie far higher. Over 8 eV ε₁ often grazes zero, so the plasmon can be many eV wide, and another zero could have counted. Its energy hasn't been tested against measurement."], "structure": {"cell": {"a": 10.691, "b": 4.569, "c": 8.72, "beta": 114.84}, "sites": [["Y", "2a", 0, 0, 0], ["Y", "4i", 0.3422, 0, 0.3262], ["Ag", "4i", 0.0762, 0, 0.4028], ["Ag", "4i", 0.2873, 0, 0.9428], ["Ga", "4i", 0.3771, 0, 0.7079]], "relaxed_in": "r²SCAN", "starting_structure": "a calculated one from the Alexandria database"}, "values": {"unscreened_plasma_energy_of_free_electrons_eV": 3.95, "least_unscreened_plasma_energy_over_polarisations_eV": 3.57, "polarisation_of_plasmon_and_onset": "in the direction in which the crystal conducts best", "lowest_plasmon_eV": 12.21, "interband_onset_eV": null, "reflectance_percent": {"450 nm": 36, "550 nm": 57, "633 nm": 62, "650 nm": 62}, "permittivity_at_633_nm": {"ε1": -7.8, "ε2": 12}, "interband_ε2": {"0.5 eV": 70, "0.75 eV": 52, "1 eV": 40, "1.25 eV": 26, "1.5 eV": 19, "2 eV": 11, "3 eV": 6.4, "5 eV": 6.9}, "plasmonic_quality_−ε1/ε2_at_633_nm": 0.68, "colour_CIELAB": {"L*": 80, "a*": -2, "b*": 20, "C*": 21}, "sunlight_absorbed_by_an_opaque_piece_percent": 38, "daylight_through_a_10_nm_film_percent": 43, "width_of_hyperbolic_range_eV": 0.0, "absorption_of_a_small_sphere_in_water_um2_per_um3": {"400 to 700 nm": 30, "700 to 1350 nm": 5.3}, "mean_interband_ε2_from_800_to_2500_nm": 40}, "ground_state": {"method": "r²SCAN", "program": "dft", "energy_above_hull_meV_per_atom": 50, "magnetic_order": "none"}, "notes_on_the_results": {"notes": ["The free electrons' plasma energy is 3.95 eV (4.2 along b, 4.0 nearly perpendicular to the ab plane and 3.6 at 8° from a). The plasmon is given for light polarised in the direction in which the crystal conducts best. That polarisation's ε₁ first rises through zero at 2.77 eV, but with an ε₂ of 5.4 that is too damped to count as a plasmon. The lowest zero that is sharp, or has little loss, is the plasmon at 12.21 eV.", "Up to 8 eV, the mean ε₂ of the transitions between bands has a local peak of 9.5 at 4.2 eV. For light polarised in the direction in which the crystal conducts best, the ε₂ of the transitions between bands is already over 1 at 0.3 eV, the lowest energy that is looked at, so no onset is given. A clear window, in which it stays under 1 just above the plasmon, is looked for only where the plasmon lies under 5 eV.", "At 633 nm, depending on the polarisation, the reflectance runs from 58 to 67%, a contrast of 9 points.", "Between 0.5 and 5 eV, a small sphere of it in water absorbs with its most prominent peak at 2.58 eV, where its cross-section for each volume is 41 μm² per μm³ and ε is −1.9 + 5.7i for the polarisation that absorbs most. By 5 eV that cross-section has risen further, to 71. The sphere's plasmon needs ε₁ near −3.5 and a small ε₂.", "From 2.62 eV to 3.55 eV, ε₁ is negative for one polarisation and positive for another, and that is the widest of several such stretches. But to count as hyperbolic it has to be larger in size than ε₂ in both, and no such range is 0.05 eV wide. Within that stretch it comes nearest at 2.83 eV, where ε is −2.3 + 6.4i at 45° from a and 2.2 + 6.1i at 20° from c."]}, "run_times": {"this_property": ["r²SCAN single point with independent-particle optics (9 atoms, 300 k-points, 140 bands, k·p interpolation between the k-points): 1.9 min on 4 vCPUs (AMD EPYC)."]}}